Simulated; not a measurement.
{"formula": "NiS2", "space_group": "Pa-3", "property": "orbital make-up of the electronic states", "method": {"name": "r²SCAN, with Löwdin's projections of the states", "program": "our DFT code", "known_error": "In our tests on 61 crystals, our DFT code and VASP agreed within 0.05 eV on a centre and 1 point on a share nine times in ten, but another choice of orbitals often changes a share by 10 to 60% of itself, and typically moves a centre by 0.1 eV, or by 0.3 for an early metal's d and 0.7 for a metal's p."}, "notes": ["Our DFT code projects the states on free atoms' orbitals, made orthogonal by Löwdin's method, and our own script averages over energy, so counts and shares are approximate.", "A shell's centre is the mean energy of the middle 80% of its filled states, over all its element's atoms, and its marks are the means around their 10% and 90% points. Its count includes its share of the bonds, so a formally empty shell has one too.", "Energies are from the valence-band top, and states are counted down to −12 eV, or −17 for S 3p. A shell may have gaps between its marks, so its centre is a mean and needn't be a level. Weight in a distant band can pull a mark far out, and the centre too.", "The shares of the highest filled and the lowest empty state are means over any states that are degenerate with them. Those within 0.3 eV can differ, since a flatter band nearby can outweigh that state.", "The rest of the states lies in shells that aren't named, such as most elements' outer s, or in no orbital, as between the atoms. Most metals' empty p shells aren't projected on, so their neighbours' counts and shares take in part of that weight.", "The remaining notes are on the crystal's structure and ground state.", "r²SCAN's large moments can open a gap in a chalcogenide or pnictide of Fe, Co or Ni that is really a metal, as FeSe is, though a real gap may also be over twice as wide.", "r²SCAN can choose the wrong magnetic order, or give one to a crystal that really has none."], "caution": "The crystal's structure or ground state is in some doubt; see the notes after the results.", "values": {"filled_shells": {"Ni 3d": {"electrons_per_atom": 8.5, "centre_eV": -2.76, "lower_mark_eV": -4.9, "upper_mark_eV": -1.4}, "S 3p": {"electrons_per_atom": 4.5, "centre_eV": -4.54, "lower_mark_eV": -8.1, "upper_mark_eV": -1.3}}, "shares_within_0.3_eV_of_the_valence_band_top_percent": {"S 3p": 63, "Ni 3d": 33, "the rest": 4}, "shares_within_0.3_eV_of_the_conduction_band_bottom_percent": {"Ni 3d": 77, "S 3p": 16, "the rest": 7}, "shares_of_the_highest_filled_state_percent": {"S 3p": 69, "Ni 3d": 28, "the rest": 3}, "shares_of_the_lowest_empty_state_percent": {"Ni 3d": 86, "S 3p": 6, "the rest": 8}}, "structure": {"cell": {"a": 5.695}, "sites": [["Ni", "4a", 0, 0, 0], ["S", "8c", 0.3953, 0.3953, 0.3953]], "relaxed_in": "r²SCAN", "starting_structure": "a measured one from the Crystallography Open Database"}, "ground_state": {"method": "r²SCAN", "program": "our DFT code", "energy_above_hull_meV_per_atom": 0, "magnetic_order": "antiferromagnetic"}, "notes_on_the_results": {"notes": ["The remaining notes are on the crystal's structure and ground state.", "Learned potentials relaxed some other structures of this formula and put them higher, and DFT didn't calculate them, so one may still be lower."]}, "run_times": {"this_property": ["Our DFT code, r²SCAN single point with density of states (24 atoms, 5×5×5 k-mesh, 9×9×9 k-mesh for the density of states, spin-polarised): 51 s on 16 vCPUs (AMD EPYC)."]}}